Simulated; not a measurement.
{"formula": "K2CdZn2O4", "space_group": "C2/m", "property": "refractive index and optical absorption", "method": {"name": "r²SCAN by independent particles, moved to HSE06's gap, without excitons, local fields, phonons or spin–orbit coupling", "program": "dft", "known_error": "In our tests on 54 crystals with direct gaps over 1.2 eV, it missed the refractive index measured below the gap by 3% on average, while Abbe numbers were about a quarter too high, and absorption near the edge was often only half the measured."}, "notes": ["The onsets share the error of HSE06's gap. In our tests on 31 oxides and halides of Zn, Cd, Ga, In, Ge, Sn or Sb, HSE06's gap was nearly always narrower than the measured one, by 0.55 eV on average.", "The remaining notes are on the crystal's structure and ground state.", "The gap of an oxide of Zn, Cd, In or tetravalent Sn in r²SCAN is often half the real one."], "structure": {"cell": {"a": 13.612, "b": 3.356, "c": 6.236, "beta": 108.03}, "sites": [["K", "4i", 0.1235, 0, 0.5292], ["Cd", "2a", 0, 0, 0], ["Zn", "4i", 0.3278, 0, 1.0002], ["O", "4i", 0.217, 0, 0.1718], ["O", "4i", 0.4663, 0, 0.2117]], "relaxed_in": "r²SCAN", "starting_structure": "a calculated one from the Alexandria database"}, "values": {"refractive_index_at_long_wavelengths": 1.87, "electronic_permittivity": 3.49, "refractive_index_at_589_nm": 1.93, "refractive_index_at_589_nm_by_polarisation": {"perpendicular to the ab plane": 1.88, "along a": 1.95, "along b": 1.97}, "birefringence_at_long_wavelengths": 0.074, "birefringence_at_589_nm": 0.09, "abbe_number": null, "onset_of_direct_absorption_at_1_per_μm_eV": 3.22, "onset_above_band_gap_eV": 0.64, "onset_of_direct_absorption_at_10_per_μm_eV": 3.83, "direct_absorption_at_589_nm_per_μm": 0, "efficiency_of_an_ideal_solar_cell_0.5_μm_thick_by_direct_absorption_percent": 3.0}, "ground_state": {"method": "r²SCAN", "program": "dft", "energy_above_hull_meV_per_atom": 23, "magnetic_order": "none"}, "notes_on_the_results": {"notes": ["Every transition is moved up by 0.93 eV, which makes the least direct gap 2.58 eV, as in HSE06. That is also its band gap.", "The transition across r²SCAN's least direct gap, at Γ, is forbidden or nearly so: its Kane energy 2|p|²/m is under 0.01 eV. The first transition at that point whose mean Kane energy is 1 eV or more lies 0.64 eV higher.", "Direct absorption that is under 1 per μm, but can still matter in a thick piece, begins at the least direct gap of 2.58 eV.", "Some polarisation reaches 1 per μm at 3.21 eV, and at 3.39 eV all of them do, a spread of 0.18 eV. The first polarisation lies at 35° from c and the last at 24° from a, 84° apart.", "Up to 10 eV, the mean ε₂, smoothed by 0.1 eV, has peaks of 1.7 at 4.7 eV and 2.9 at 7.6 eV.", "The mean index rises by 0.0564 from 656 to 486 nm, for an Abbe number of 16.5, which doesn't count, since the crystal absorbs at or near those wavelengths.", "Sunlight (AM1.5G) offers 5.3 mA/cm² above the band gap of 2.58 eV, of which a film 500 nm thick on a mirror, with no reflection at its front, absorbs 1.4. With only the radiative loss of a perfect absorber with that gap, a film's efficiency would be 3.0%."]}, "run_times": {"this_property": ["HSE06 single point with band energies (9 atoms, 80 k-points, bands at 4 k-points): 16 s on 16 vCPUs (Intel Xeon).", "r²SCAN single point with independent-particle optics (9 atoms, 135 k-points, 72 bands, k·p interpolation between the k-points): 66 s on 4 vCPUs (Intel Xeon).", "r²SCAN single point with independent-particle optics (9 atoms, 135 k-points, 1 k-point for the optics, 14 empty bands): 24 s on 4 vCPUs (Intel Xeon).", "Together these used 10 vCPU-minutes."]}}